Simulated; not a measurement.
{"film": "amorphous In–Al oxide (In:Al = 2:1)", "defect": "one added H", "series": "Added H atoms in amorphous In–Al oxide (In:Al = 2:1), from site to site", "method": "Plane-wave PAW DFT in our DFT code, at the one k-point (¼, ¼, ¼) and at the film's own fixed lattice. r²SCAN found the structures, with the middle of a smooth cutoff at 330 eV in the searches and then at 540 eV. HSE06, DD-PBE0 and HISS are single points at those structures, at 510 eV. DD-PBE0 has 1/ε∞ = 0.284 of exact exchange, by the film's calculated ε∞, and HISS is a double range-separated hybrid. An even number of electrons was relaxed without spin, and then tested for a lower magnetic state in r²SCAN, but in the hybrids only at saddles with a narrow gap. \"HSE06, relaxed\" is no single point, but has each structure converged again in HSE06. At each charge DFT relaxed starting structures about the site, and for a full shell that stayed there a learned potential proposed more. The lowest form at the site was taken, which needn't be the lowest in the cell. Where hops were searched, it then settled, step by step, into any lower minimum that it reaches with its electrons kept, either over less than 0.2 eV or, if that minimum is no hop away, by a way no higher than its lowest hop. Values are for the settled form unless they say otherwise. H was searched throughout one sphere, of radius 3.5 Å about an O, so its forms lie at different places. At +1 it's a hydroxyl. At −1 it was searched as H⁻ on metal, and separately as a hydroxyl beside two electrons that metals trap within 4.2 Å of the H, and a level takes the lower of those in each method unless it says otherwise. That second search mostly began by drawing two metals together as the O between them made way, or by making room for a lone pair on any Sn, Sb or Ge. It had no learned potential, hops or settling, so how fast its form arises is unknown, and charge 0 wasn't started from it. A formation energy has the Fermi level at the conduction edge, counts O from ½O₂ and H from ½H₂ at rest, and has Kumagai and Oba's correction for a charge's images. A level (q/q′) is the Fermi level at which those charges tie. Levels are counted from the same method's conduction edge in the perfect cell, with its atoms at rest, so a negative one is in the gap and a positive one in the band. That edge is at Γ, from a 2×2×2 mesh. Electrons that spread over more than a quarter of the atoms are the band's, and give no value. Atoms' shares and charges, lengths and harmonic wavenumbers are r²SCAN's. A free energy adds the ideal gas and three modes for each atom that comes or goes, and no other change in the film's vibrations or edges. To see whether the glass itself had relaxed, each full shell's form was undone, with any missing O put back in the best of up to 25 holes. A form one hop away wasn't, and may include such a gain. It's the end of one of the lowest few hops, and others may end lower. A metal counts as bonded to O and to H within 2.65 and 2.45 Å for In and 2.35 and 2.2 Å for Al. A bond to O is broken or made if it passes that by 0.15 Å on both sides. Coordinates are in Å from the O, the vacant site, the H or the middle of two H.", "film's_making": "The film is modelled by 6 cubic and periodic cells of 150 atoms, with no surface and no hydrogen of their own. They're fully oxidised (In at +3, Al at +3), so no cation dopes them, and they have no carriers. A learned potential cooled each from a melt, at 30 K/ps from 1,900 to 700 K, at no pressure. Its cations began mixed at random, and cells so small can't show whether they would separate. r²SCAN relaxed the cells to zero pressure, though a cube keeps a shear stress, mostly of 1 to 2 GPa, and aged them: it put a vacancy (neutral, and +2) or a proton at each O, or a hydride beside each metal atom, relaxed, undid that and relaxed again, and kept forms that were over 0.04 eV lower with no O–O or metal–metal bond. A wider search can still find lower ones. A sputtered or ALD film isn't made so, and its structure may differ.", "known_errors": "A random sample of defects was repeated, across some tens of amorphous oxides of In or Sn with various other cations. At the same structures, 34 r²SCAN levels differed in VASP by 0.03 eV, and 70 formation energies by 0.05 (root mean squares; 2 and 4% of the gap). From each method's conduction edge, 136 levels lay on average 0.53 eV higher in r²SCAN than in the RPA with G₀W₀'s edge, and 0.38 higher in HSE06 (20 and 14% of G₀W₀'s gap). DD-PBE0's and HISS's differed from the RPA's by 2 and 4% of it (root mean squares), though their gaps are 19 and 23% wider. None of those was a one-electron level, or that of a hydroxyl's own search. At 16 sites in ten oxides with other cations than In, Ga and Zn, about 50% more starts were added to r²SCAN's search for a hydroxyl at −1. Fourteen kept their energy within 0.05 eV. One came out 0.09 eV higher, and one 0.74 lower, which lowers its level by about a third of r²SCAN's gap. The following tests are of the same methods in amorphous In–Ga–Zn oxides. At 34 sites r²SCAN's search was repeated with twice the effort and another seed. Of their 60 forms, 49 kept their energy within 0.05 eV. Seven came out lower, by up to 0.4 eV (about 30% of r²SCAN's gap), and four higher, by up to 0.75. Forms in five compositions were relaxed again in cells eight times as large, in r²SCAN at the lower cutoff and with no new search. Some bare vacancies then gave their electrons to the band, and fell by 0.4 to 1.5 eV (30% of r²SCAN's gap or more), so the small cell can hold forms that a film wouldn't. They were all three neutral ones whose filled level lay within 0.3 eV of the conduction edge, three of 13 from there to 0.7, and seven of nine at +1 within 0.6, but none of 13 deeper forms. With electrons kept at the defect, 39 levels moved by 0.05 eV (root mean square; 4% of that gap), and 81 formation energies by 0.06, but 20 others, in which more than five atoms move over 0.5 Å, by 0.18 (15%). Those tests were made before the hydroxyl was searched at −1. With about twice the starts its energy stayed within 0.05 eV at 17 of 24 sites, fell at six, by up to 0.3 eV (about 25% of r²SCAN's gap), and rose at one, by 0.4. A site then also starts from the whole cell's other minima, which lowered about one in eight, by a median of 0.3 eV and up to 1.2. Others may be missed by as much. In cells eight times as large, 20 forms with two electrons trapped beside one H were relaxed again too. Five of the nine whose filled level lay over r²SCAN's conduction edge or within 0.3 eV of it gave them to the band, but none of 11 deeper ones. With their electrons kept, their levels moved by 0.05 eV (root mean square; 3% of r²SCAN's gap). With the hydroxyl, 13 r²SCAN levels differed in VASP by 0.02 eV (2% of the gap), and 11 lay on average 0.57 eV over the RPA's, HSE06's 0.36 over, DD-PBE0's 0.04 under and HISS's 0.06 over (19, 12, 1 and 2% of G₀W₀'s gap). The correction for images puts its whole charge at the H, which by a model of two point charges lowers its level by about 0.02 eV.", "lab_check": "Nothing that this method gives for defects in this film has been checked against measurements. Against six measured amorphous oxides with Sn or Mg, HSE06's gaps were on average 31% too narrow, and HISS's and DD-PBE0's 12 and 15% off (root mean squares). What follows is of the same method in oxides of In, Ga and Zn alone. We found no measured thermodynamic level or formation energy of this defect in an amorphous film, so those and their trends with composition are unchecked. r²SCAN and HSE06 make H a shallow donor in crystalline ZnO, In₂O₃ and β-Ga₂O₃, as H or muonium is observed to be, while DD-PBE0 and HISS put its (+1/−1) level 0.3 eV under β-Ga₂O₃'s conduction edge. In dense amorphous InGaZnO₄ each method makes the lowest H⁺ stabler than the lowest H⁻ up to the conduction edge, in all eight cells, and in HSE06 no neutral atom was stable at any of 58 sites, as measured carriers and muons imply. A hydroxyl beside two trapped electrons, which was searched after that check, is stabler than the cell's lowest H⁺ at the edge in one of them in DD-PBE0 and HISS, and in none in r²SCAN or HSE06. With no bar set, H⁻'s filled level there (at the 50 or so sites where it stood out from the valence band) was on average 27% shallower in HSE06 than a measured state that grows with H but may be OH's, and 3 to 6% deeper in HISS and DD-PBE0. Five of hydrogen's harmonic wavenumbers in crystalline ZnO and In₂O₃ were 5.3% from measured ones in r²SCAN (root mean square, with the stretches' anharmonicity taken out), which just misses our bar of 5%. HSE06's gap of amorphous InGaZnO₄ is 21% under measured ones, and DD-PBE0's and HISS's are 8 to 9% over.", "cell": {"atoms": "In40 Al20 O90", "side_Å": 12.38, "film's_density_g/cm³": 5.73}, "site": "cell 2, site 83, an O that was chosen at random, apart from its cell's others", "cell's_gap_eV": {"r²SCAN": 1.63, "HSE06": 2.62, "DD-PBE0": 3.65, "HISS": 3.57, "HSE06, relaxed": 2.62}, "calculated_static_permittivity_in_the_correction": 13.7, "charges": [{"charge": "+1", "starting_structures": "55, of which 12 went to another place or bonding", "hydrogen_is": "a hydroxyl", "hydrogen": [{"nearest_O_Å": 0.983, "next_O_Å": 1.75, "between_those_O_Å": 2.7, "nearest_O's_metals": "In at 2.16 Å (5 O), In at 2.22 Å (5 O), In at 2.37 Å (6 O)", "Bader_charge_e": 0.62}], "from_the_chosen_site_Å": 1.01, "film's_change": {"furthest_move": "In by 0.70 Å", "move_over_0.5_Å": "1 In and 1 O", "bonds_broken": "1 In–O and 1 Al–O", "bonds_made": "2 In–O"}, "atoms_within_3.5_Å_xyz": "H 0.00 0.00 0.00; O -0.78 0.35 0.48; O 1.53 -0.81 -0.29; In 2.15 0.50 1.28; O -0.04 -2.01 1.56; In -2.09 -1.62 0.55; In -2.11 1.61 -0.67; Al 1.52 -2.20 0.80; In -0.96 0.56 2.68; O 0.80 1.65 2.35; O 2.11 2.24 0.02; O -0.85 1.93 -2.29; O -3.09 -0.23 -0.72; O -1.09 -3.13 -0.80; O -1.34 -1.14 -2.95; In 2.56 -0.94 -2.13", "H's_wavenumbers_cm⁻¹": [3328, 1008, 867], "formation_energy_eV": {"r²SCAN": -0.36, "HSE06": -0.22, "DD-PBE0": 0.19, "HISS": 0.1, "HSE06, relaxed": -0.21}, "of_which_the_images'_correction_in_r²SCAN_eV": 0.09, "to_add_for_a_free_energy_eV": {"for its H, against 0.05 bar of H₂": {"100 °C": 0.44}}}, {"charge": "0", "searched_without": "any start from the hydroxyl beside trapped electrons, which with one electron may be a form too, and the lowest", "starting_structures": "2, of which 1 trapped their charge elsewhere in the film and 1 gave electrons to the conduction band", "no_form": "r²SCAN found none here, and the hybrids weren't tried."}, {"charge": "−1", "searched_as": "H⁻ on metal", "starting_structures": "45, of which 12 went to another place or bonding and 3 gave electrons to the conduction band", "hydrogen_is": "H on metal", "hydrogen": [{"nearest_O_Å": 2.433, "its_metals": "In at 1.74 Å (4 O), In at 2.44 Å (5 O)", "Bader_charge_e": -0.39}], "from_the_chosen_site_Å": 2.92, "film's_change": {"furthest_move": "O by 1.30 Å", "move_over_0.5_Å": "4 O", "bonds_broken": "3 In–O and 1 Al–O", "bonds_made": "2 In–O and 1 Al–O"}, "atoms_within_3.5_Å_xyz": "H 0.00 0.00 0.00; In 0.28 -0.11 -1.71; O 0.71 -1.09 2.06; In -2.43 0.16 -0.05; O -1.55 2.10 -0.18; In -0.09 2.32 1.29; Al -0.94 -0.79 2.58; O 1.76 1.49 1.70; O -1.96 -0.04 -2.10; O -2.15 -1.28 1.43; O -1.15 0.96 2.56; O 2.55 0.14 -1.57; O -1.24 -2.61 -1.23; O 1.69 -2.60 -0.89; O 0.62 1.67 -2.76; In 1.62 -2.81 1.20; Al 2.23 -0.29 2.63; In 3.27 1.20 0.14", "H's_wavenumbers_cm⁻¹": [1735, 718, 538], "formation_energy_eV": {"r²SCAN": 0.84, "HSE06": 0.62, "DD-PBE0": 0.14, "HISS": 0.08, "HSE06, relaxed": 0.58}, "of_which_the_images'_correction_in_r²SCAN_eV": 0.07, "to_add_for_a_free_energy_eV": {"for its H, against 0.05 bar of H₂": {"100 °C": 0.3}}}, {"charge": "−1", "searched_as": "a hydroxyl beside two trapped electrons", "starting_structures": "87, of which 27 gave electrons to the conduction band, 17 went to another place or bonding and 9 trapped their charge elsewhere in the film", "hydrogen_is": "a hydroxyl", "hydrogen": [{"nearest_O_Å": 0.989, "next_O_Å": 1.75, "between_those_O_Å": 2.7, "nearest_O's_metals": "In at 2.14 Å (5 O), In at 2.21 Å (5 O), In at 2.38 Å (6 O)", "Bader_charge_e": 0.62}], "trapped_electrons": {"of_the_highest_filled_level": "In with 4 O has 34% (and gains 0.95 e), In with 5 O has 7% (and gains 0.12 e)", "closest_of_those_metals": "In–In at 2.99 Å, against 3.20 in the perfect film"}, "from_the_chosen_site_Å": 1.06, "film's_change": {"furthest_move": "O by 1.26 Å", "move_over_0.5_Å": "3 O and 1 In", "bonds_broken": "3 In–O and 1 Al–O", "bonds_made": "1 In–O and 1 Al–O"}, "atoms_within_3.5_Å_xyz": "H 0.00 0.00 0.00; O -0.84 0.32 0.41; O 1.52 -0.84 -0.20; In 1.91 0.45 1.65; O -0.11 -2.09 1.56; In -2.14 -1.66 0.53; In -2.22 1.58 -0.63; In -0.93 0.55 2.61; Al 1.48 -2.26 0.82; O 2.00 2.13 0.15; O -1.03 1.87 -2.31; O -3.19 -0.27 -0.69; In 2.50 -1.02 -2.02; In 1.93 2.03 -2.01; O -1.44 -1.21 -2.91; O -1.19 -3.19 -0.79", "H's_wavenumbers_cm⁻¹": [3232, 1021, 891], "trapped_electrons'_Kohn–Sham_level_eV": {"r²SCAN": -0.61, "HSE06": -1.15, "DD-PBE0": -2.05, "HISS": -1.66, "HSE06, relaxed": -1.19}, "formation_energy_eV": {"r²SCAN": 0.47, "HSE06": 0.27, "DD-PBE0": -0.15, "HISS": -0.01, "HSE06, relaxed": 0.23}, "of_which_the_images'_correction_in_r²SCAN_eV": 0.08, "to_add_for_a_free_energy_eV": {"for its H, against 0.05 bar of H₂": {"100 °C": 0.44}}, "relaxed_at_+1,_in_r²SCAN_at_the_lower_cutoff": {"over_the_form_given_at_+1_eV": 0.01, "film's_furthest_atom_from_its_first_place_Å": 0.66}}], "level_(+1/−1)_from_the_conduction_edge_eV": {"r²SCAN": 0.42, "HSE06": 0.25, "DD-PBE0": -0.17, "HISS": -0.06, "HSE06, relaxed": 0.22}, "that_level_with_each_form_at_−1_eV": {"searched as H⁻ on metal": {"r²SCAN": 0.6, "HSE06": 0.42, "DD-PBE0": -0.03, "HISS": -0.01, "HSE06, relaxed": 0.4}, "searched as a hydroxyl beside two trapped electrons": {"r²SCAN": 0.42, "HSE06": 0.25, "DD-PBE0": -0.17, "HISS": -0.06, "HSE06, relaxed": 0.22}}, "stable_charge_at_the_conduction_edge,_before_any_hop": {"r²SCAN": "+1", "HSE06": "+1", "DD-PBE0": "−1", "HISS": "−1", "HSE06, relaxed": "+1"}, "those_methods_agree_on_it": false, "notes": ["In the second form at −1, a start whose charge was trapped further off, and so doesn't count as this defect's, lay 0.2 eV lower in the search."], "note_on_the_runs": "A run of rough relaxations has up to four, with the time of all and the steps of the longest.", "run_times": ["rough r²SCAN relaxations of a search, in our DFT code, 56 runs (150 to 151 atoms): 47 to 1,467 s each on 4 vCPUs (AMD EPYC, AMD EPYC 9755, Intel Xeon).", "relaxations with a learned potential, and not DFT, 2 runs (151 atoms): 8 to 9 s each on one shared H100.", "r²SCAN relaxation and single point, in our DFT code, 5 runs (150 to 151 atoms): 172 to 304 s each on 8 vCPUs (AMD EPYC 9755, Intel Xeon).", "single points in HSE06, DD-PBE0, HISS, with the search for lower states, in our DFT code, 4 runs (150 to 151 atoms): 34 to 44 s each on one H100.", "HSE06 relaxation and single point, in our DFT code, 4 runs (150 to 151 atoms): 20 to 26 s each on one H100.", "r²SCAN force constants by finite differences, in our DFT code, 3 runs (151 atoms): 177 to 440 s each on 8 vCPUs (AMD EPYC, AMD EPYC 9755).", "the molecule H₂ in each method, in our DFT code (2 atoms): 43 s on one H200.", "single points in r²SCAN, HSE06, DD-PBE0, HISS, with the search for lower states, in our DFT code (150 atoms): 88 s on one H100.", "single points in HSE06, with the search for lower states, in our DFT code (150 atoms): 33 s on one H100."]}